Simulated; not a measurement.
{"formula": "Sr2EuBiO6", "space_group": "R-3", "property": "magnetic ground state among collinear orders", "method": {"name": "r²SCAN", "program": "dft", "known_error": "On compounds whose moments are Eu's in our tests, it told rightly whether a magnet has a net moment or is an antiferromagnet in 40 of 65, gave a net moment to 25 of the 51 antiferromagnets, and gave moments to all 6 that have no magnetic order. Its competing phases and elements may have used any of our builds. Put on one zero, their energies agreed within 0.13 meV per atom in nine of ten, but about one magnetic run in fifty ended in another state."}, "notes": ["The moments are spins alone, and a site's is that within a sphere whose radius is about 0.4 of its atom's shortest bond.", "The values with spin–orbit coupling rest on a further run, with no atom moved and the spins started along c. All the others leave it out.", "r²SCAN puts Eu's filled 4f levels too high, which narrows the gap of a compound of divalent Eu or closes it, and its volume can be 5% too small. It also binds trivalent Eu too weakly, by about 0.6 eV for each Eu atom beyond its usual error, in our test against measurement.", "Beside the open 4f shell of trivalent Ce, Eu or Yb, the gap in r²SCAN usually opens at the 4f levels, and was 4 to 8 times too narrow in our tests on five oxides."], "caution": "Some of these results are doubtful; see the notes after them.", "structure": {"cell": {"a": 6.064, "c": 14.449}, "sites": [["Sr", "6c", 0, 0, 0.2602], ["Eu", "3a", 0, 0, 0], ["Bi", "3b", 0, 0, 0.5], ["O", "18f", 0.0228, 0.4232, 0.2507]], "relaxed_in": "r²SCAN", "starting_structure": "a calculated one from the Alexandria database"}, "values": {"magnetic_order": "ferromagnetic", "kind_of_order_is_decided_in_this_method": false, "net_moment_μB_per_formula_unit": 6.0, "magnetisation_T": 0.46, "site_moments_μB": {"Eu": 5.92}, "with_spin_orbit": {"sizes_of_spin_moments_μB": {"Eu": 5.89}, "net_spin_moment_μB_per_formula_unit": 5.98}, "without_it_on_the_same_k_points": {"sizes_of_spin_moments_μB": {"Eu": 5.92}, "net_spin_moment_μB_per_formula_unit": 6.0}, "list_of_orders": [{"order": "parallel spins", "energy_meV_per_magnetic_atom": 0}, {"order": "spins opposed in 1/3 of the Eu–Eu pairs at 5.95 Å", "energy_meV_per_magnetic_atom": 0.7}, {"order": "spins opposed in 2/3 of the Eu–Eu pairs at 5.95 Å", "energy_meV_per_magnetic_atom": 1.8}, {"order": "spins opposed in all of the Eu–Eu pairs at 5.95 Å", "energy_meV_per_magnetic_atom": 2.3}]}, "ground_state": {"method": "r²SCAN", "program": "dft", "energy_above_hull_meV_per_atom": 16}, "notes_on_the_results": {"notes": ["By their coarse meshes of k-points, the list's energies can be several meV off.", "The crystal lies 16 meV per atom above another structure of this formula, one from the Materials Project in space group P2_1/c.", "Its Eu has a moment of about 6 μB, which marks it as trivalent, or nearly so. The real trivalent ion has no moment in its ground state, since its orbital moment, which is left out here, cancels its spin. r²SCAN also puts its one empty majority-spin 4f level at or just above the Fermi level, which closes any real gap or makes it far too narrow.", "The magnetic order is undecided, since the lowest states are too close to rank with confidence. One of them has opposed spins and no net moment, and the values are for another.", "This is the lowest state found from four collinear starts. The list's distances and energies, per Eu, are from rougher runs with fewer k-points, on the structure relaxed from parallel spins. With the full k-points, and relaxed only where that promised a gain, the best other state lies 0.7 meV per Eu higher. The gap depends on the order: in r²SCAN and on the same k-points, another state, with opposed spins and no net moment, has a gap that is 0.16 eV wider. In the rougher runs, an opposed order at +2.3 meV per Eu has a gap in r²SCAN that is 0.24 eV wider than parallel spins'."]}}